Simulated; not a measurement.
{"step": "Ru(tmm)(CO)* → Ru(tmm)* + CO*", "abbreviations": {"tmm": "trimethylenemethane, C4H6"}, "face": "Ru(10-15)", "about": "Part of a network of reactions for the thermal atomic layer deposition of Ru on itself. The slab was cut from the crystal at rev-vdW-DF2's lattice (a = 2.711, c = 4.276 Å), and is 7.2 Å thick, with its lowest 50% of atoms held. It has narrow (0001) terraces, between steps of both close-packed sorts. In rev-vdW-DF2's tests of this slab with Cl, CO and an adatom, a finer k-mesh than the energies' moved an energy of adsorption by up to 0.01 eV (0.6%), a wider cell (where the site was the same) by 0.01 eV (0.6%), and more held layers by 0.13 eV (7.0%), where the percentages are of those energies' mean size.", "method": "Plane-wave PAW DFT in our DFT code. rev-vdW-DF2 made the structures and vibrations, from starts that learned potentials proposed, and r²SCAN+rVV10, optB88-vdW and RPBE are single points on those structures. optB88-vdW is close kin to rev-vdW-DF2, so their agreement shows little, and RPBE has no dispersion, so it binds large fragments too weakly. A star marks what is adsorbed. Each fragment is alone in its cell on a clean face, where a film that grows is crowded and rough. Energies are electronic, with no zero-point energy unless they say so. The slab is Ru80, with its lowest 40 atoms held, in a cell of 1.35 nm² by 25 Å, with a dipole correction. Its k-mesh is 2×2 shifted for structures and 3×3 for energies, which are extrapolated from a Gaussian smearing of 0.2 eV. Each energy had a search for lower electronic states. rev-vdW-DF2's also tested for a magnet, and the other methods have spin only where it found one. Wavenumbers are with the slab held still, so by the reduced mass the stretch of a bond to one of its atoms is too low, by up to about half where that atom is much the lighter. Reactants and products are each at their lowest found, and apart, from runs that aren't among those timed here. Atoms count as bonded within 1.22 times the sum of their covalent radii plus 0.1 Å, and hollows of different stacking aren't told apart.", "search": "The learned potential PET-MAD began 18 scans and 40 guesses with the bonds half made, and refined the lowest, which it also tried at 24 other places. Another learned potential climbed from 32 copies of the lowest tops. DFT tried 4 of the lowest paths, and a lower one may exist. Moves between sites and conformers are taken to be faster than the step. One calculator jumped between all these structures, which is the likely cause of any warning on its trajectory's energy.", "known_errors": ["Against 15 barriers of small molecules on Ru, Rh, Ir and NiAl, derived from measurements (three are those of functionals that match molecular beams, one of them RPBE), the mean absolute error was 0.41 eV (46% of the mean size) in rev-vdW-DF2, 0.50 (55%) in r²SCAN+rVV10, 0.35 (39%) in optB88-vdW and 0.16 (18%) in RPBE. On average rev-vdW-DF2 put the 7 from the gas 0.56 eV (77%) too low, the 5 splittings on the surface 0.29 eV (31%) too low and the 3 recombinations 0.28 eV (22%) too high. In rev-vdW-DF2, 29 differences between them of over 0.2 eV (0.87 on average) were 58% off, and 86% had the right sign. So rev-vdW-DF2 missed our pass mark (0.2 eV and 25%, with differences under 50% off and 85% right in sign). RPBE met it. Trends between faces are barely tested. No measured case had a halogen, a precursor or a large ligand, or was on Mo or a silicide.", "In all 26 whole reactions that were checked against tabulated enthalpies (of metal halides, carbonyls and RuO₄), all four methods put the way from the gaseous precursor to the film too far uphill, by a mean 1.6 to 1.9 eV a molecule (47% to 57% of the mean size). Their spread doesn't show this error, and how it's shared among the steps is unknown.", "A random 162 steps were searched again on PET-MAD alone, about three times as hard and from another seed. In rev-vdW-DF2 its top was over 0.1 eV lower (about 14% of a typical barrier) in 24, and that much higher in 11. Only 10 of the lower ones were converged saddles that lead to the products, and those were at most 0.5 eV lower.", "As a test of the program alone, VASP made r²SCAN+rVV10 single points on the same structures for 1099 steps of smaller fragments without spin. Its barriers differed from our DFT code's by a mean 0.004 eV (0.6% of their mean size), and by at most 0.03."], "outcome": "The top is a saddle that was converged on DFT's forces, with a negative curvature along its mode. DFT relaxations from its two sides gave the structures before and after it. Those could stop at 0.05 eV/Å, so either may be a shelf and no true minimum.", "top_above_the_reactants_eV": {"rev-vdW-DF2": 0.26, "r²SCAN+rVV10": 0.25, "optB88-vdW": 0.26, "RPBE": 0.23, "range": "0.03 eV, 12% of their mean size (0.01 eV without RPBE)"}, "reaction_energy_eV": {"rev-vdW-DF2": 0.01, "r²SCAN+rVV10": -0.03, "optB88-vdW": 0.09, "RPBE": 0.27, "range": "0.30 eV, of values near zero (0.12 eV without RPBE)", "signs": "too near zero to tell"}, "rates": {"about": "By transition-state theory, at kT/h over the highest in free energy of the top and the two sides, with no tunnelling, diffusion or count of equivalent paths. Where two fragments meet, a constant is per site, and is to be multiplied by both coverages. The adsorbate's atoms vibrate harmonically on a rigid slab, with imaginary modes and those under 50 cm⁻¹ raised to that, which understates the entropy of what is loosely bound.", "°C": [200, 300, 400], "forward": {"rev-vdW-DF2_zero_point_change_to_the_top_eV": -0.03, "rev-vdW-DF2_prefactor_over_the_top_at_300_°C_per_s": "8.9e+12", "log10_rate_constant_per_s": {"rev-vdW-DF2": [10.4, 10.9, 11.2], "r²SCAN+rVV10": [10.5, 10.9, 11.3], "optB88-vdW": [10.4, 10.9, 11.2], "RPBE": [10.7, 11.1, 11.4], "range": [0.3, 0.2, 0.2], "range_without_RPBE": [0.1, 0.0, 0.1]}}, "backward": {"rev-vdW-DF2_zero_point_change_to_the_top_eV": 0.05, "rev-vdW-DF2_prefactor_over_the_top_at_300_°C_per_s": "1.1e+13", "log10_rate_constant_per_s": {"rev-vdW-DF2": [9.8, 10.4, 10.8], "r²SCAN+rVV10": [9.5, 10.1, 10.5], "optB88-vdW": [10.7, 11.1, 11.4], "RPBE": [12.9, 12.9, 13.0], "range": [3.4, 2.8, 2.5], "range_without_RPBE": [1.2, 1.0, 0.9]}}}, "in_rev-vdW-DF2": {"apart": {"Ru(tmm)(CO)*": "Ru to 5 Ru; C to 1 Ru (×3)", "Ru(tmm)*": "Ru to 5 Ru; C to 1 Ru (×3)", "CO*": "C to 3 Ru; O to 2 Ru"}, "along_the_path": {"before": {"eV_against_the_top_on_the_structures_mesh": -0.24, "parting_Ru1–C12_Å": 2.03, "bonded": "Ru to 5 Ru; C to 1 Ru (×3)"}, "top": {"eV_against_the_top_on_the_structures_mesh": 0.0, "parting_Ru1–C12_Å": 2.66, "bonded": "Ru to 5 Ru; C to 1 Ru (×3)"}, "after": {"eV_against_the_top_on_the_structures_mesh": -0.26, "parting_Ru1–C12_Å": 3.57, "bonded": "Ru to 5 Ru; C to 1 Ru (×2); C to 3 Ru"}}, "at_the_top": {"bonds_to_the_slab_Å": {"Ru1–Ru(s)": [2.54, 2.54, 2.57, 2.62, 2.62], "C6–Ru(s)": [2.17], "C9–Ru(s)": [2.17], "C12–Ru(s)": [1.9]}, "own_bonds_Å": {"Ru1–C2": 2.1, "C2–C5": 1.44, "C5–C6": 1.45, "C5–C9": 1.45, "C12–O13": 1.18}, "bader_charge_e": -0.59, "bader_charges_e": {"Ru1": 0.2, "C2": -0.18, "C5": -0.05, "C6": -0.17, "C9": -0.17, "C12": 0.72, "O13": -1.11}, "work_function_eV": {"clean": 4.87, "with_it": 4.65}, "d_band_centre_of_the_bonded_atoms_when_clean_eV": -1.45, "largest_move_of_a_slab_atom_Å": 0.2, "wavenumbers_cm-1": "131i 41 95 105 107 163 173 180 197 357 359 395 405 410 434 458 609 629 686 697 844 870 877 956 975 1005 1013 1293 1302 1408 1413 1425 1832 2965 2977 2980 3043 3052 3054", "structure_Å": "Ru1 0.00 0.00 0.61; C2 0.69 0.08 2.59; H3 0.21 0.95 3.04; H4 0.41 -0.88 3.04; C5 2.07 0.22 2.19; C6 2.89 -0.96 1.97; H7 2.54 -1.86 2.48; H8 3.97 -0.81 2.04; C9 2.62 1.55 1.97; H10 3.71 1.64 2.04; H11 2.09 2.36 2.48; C12 -2.55 -0.27 1.32; O13 -2.67 -0.29 2.49; Ru(s) -0.24 1.40 -1.50; Ru(s) 0.06 -1.42 -1.50; Ru(s) -2.28 -0.25 -0.56; Ru(s) 1.97 1.57 -0.10; Ru(s) 2.26 -1.12 -0.10"}}, "notes": ["In RPBE the top lies below the reactants or the products, so the barrier is only the rise to the higher of those."], "run_times": ["a search for a fragment's poses with the learned potential PET-MAD (93 atoms): 895 s on 16 vCPUs (AMD EPYC).", "a search for a step's saddles with the learned potential PET-MAD (93 atoms): 1,288 s on 16 vCPUs (AMD EPYC).", "rev-vdW-DF2 search for a saddle and its ends in our DFT code, with the learned potential PET-MAD choosing the steps, 2 runs (93 atoms): 767 to 1,365 s each on 16 vCPUs (AMD EPYC).", "rev-vdW-DF2 relaxation of a slab in our DFT code (80 atoms): 45 s on 16 vCPUs (AMD EPYC).", "rev-vdW-DF2 single point on a slab in our DFT code, with a search for lower electronic states, 3 runs (80 to 93 atoms): 31 to 1,115 s each on 16 vCPUs (AMD EPYC, Intel Xeon).", "r²SCAN+rVV10 single point on a slab in our DFT code, with a search for lower electronic states, 2 runs (80 to 93 atoms): 170 to 355 s each on 16 vCPUs (AMD EPYC).", "optB88-vdW single point on a slab in our DFT code, with a search for lower electronic states, 2 runs (80 to 93 atoms): 45 to 66 s each on 16 vCPUs (AMD EPYC).", "RPBE single point on a slab in our DFT code, with a search for lower electronic states, 2 runs (80 to 93 atoms): 39 to 105 s each on 16 vCPUs (AMD EPYC).", "searches for saddles and their ends with a learned potential, and not DFT (93 atoms): 56 s on one shared H100.", "rev-vdW-DF2 force constants of an adsorbate by finite differences in our DFT code, 3 runs (93 atoms): 1,116 to 2,809 s each on 16 vCPUs (Intel Xeon)."]}